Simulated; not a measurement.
{"formula": "La4B2N5", "space_group": "C2/m", "property": "relaxed structure and formation energy", "method": {"name": "r²SCAN", "program": "dft", "known_error": "On compounds other than oxides and halides in our tests, it missed measured formation enthalpies by 0.06 eV per atom and volumes by 1.6% on average. Its competing phases and elements may have used any of our builds. Put on one zero, their energies agreed within 0.13 meV per atom in nine of ten, but about one magnetic run in fifty ended in another state."}, "notes": ["A learned potential took the relaxation's first steps, and DFT finished it. No distortion of lower symmetry was looked for, except any that an order of spins or orbitals brings, so the crystal may be unstable against one.", "The hull is built from a list of measured and predicted phases of these elements, in the same method. Most of those were relaxed by a learned potential and then loosely by DFT, which in a few left the potential's cell as it was.", "The states at the Fermi level are averaged over about 0.1 eV.", "A label such as La1 counts that element's sites, in the structure's order.", "The formation energy is relative to double hcp La, α-rhombohedral B and N₂ molecules.", "Our list of phases has no other structure of this formula, so none was compared.", "The relaxed crystal is itself among the listed phases, one from the Materials Project."], "structure": {"cell": {"a": 12.646, "b": 3.681, "c": 9.173, "beta": 129.52}, "sites": [["La", "4i", 0.0765, 0, 0.3435], ["La", "4i", 0.3121, 0, 0.8857], ["B", "4i", 0.4115, 0, 0.3901], ["N", "2a", 0, 0, 0], ["N", "4i", 0.2998, 0, 0.4003], ["N", "4i", 0.3829, 0, 0.2063]], "relaxed_in": "r²SCAN", "before_relaxation": {"source": "a calculated one from the Materials Project", "space_group": "C2/m", "cell": {"a": 12.635, "b": 3.679, "c": 9.172, "beta": 129.55}, "sites": [["La", "4i", 0.0765, 0, 0.344], ["La", "4i", 0.3122, 0, 0.8857], ["B", "4i", 0.4117, 0, 0.3902], ["N", "2a", 0, 0, 0], ["N", "4i", 0.2994, 0, 0.3998], ["N", "4i", 0.3831, 0, 0.206]]}}, "values": {"formation_energy_eV_per_atom": -1.528, "energy_above_hull_meV_per_atom": 0, "cohesive_energy_eV_per_atom": 6.26, "band_gap_eV": 0.0, "states_at_fermi_level_per_eV_per_atom": 0.11, "unenhanced_sommerfeld_coefficient_mJ_per_K2_per_mol_of_atoms": 0.26, "density_g_per_cm3": 6.53, "volume_Å3_per_atom": 14.97, "magnetic_order": "none", "dimensions_of_bonding": 3, "is_polar": false, "nearest_neighbours_Å": {"B–N": 1.47, "La–N": 2.47}, "neighbours": {"La1": "6 N at 2.53 to 2.65 Å, 4 B (2 at 2.98 and 2 at 3.01 Å) and 10 La at 3.68 to 3.93 Å", "La2": "7 N at 2.47 to 2.75 Å, 2 B at 2.95 Å and 11 La at 3.68 to 3.93 Å", "B": "2 N at 1.47 and 1.48 Å (121° apart) and 1 B at 1.83 Å", "N1": "6 La at 2.64 Å", "N2": "1 B at 1.47 Å and 5 La (1 at 2.53, 2 at 2.58 and 2 at 2.75 Å)", "N3": "1 B at 1.48 Å and 5 La (1 at 2.47, 2 at 2.65 and 2 at 2.74 Å)"}, "lowest_mixture_of_other_formulas": [{"formula": "La5B2N6", "space_group": "C2/m", "share_of_atoms": 0.591, "formation_energy_eV_per_atom": -1.536, "structure_is_from": "the Materials Project"}, {"formula": "La3B2N4", "space_group": "Immm", "share_of_atoms": 0.409, "formation_energy_eV_per_atom": -1.514, "structure_is_from": "the Materials Project"}], "energy_above_that_mixture_meV_per_atom": -1}, "notes_on_the_results": {"notes": ["Through its 6 N, La1 shares edges with 10 La, and corners with 5 La (La–N–La 171 to 180°). Through its 7 N, La2 shares faces with 2 La, edges with 9 La, and corners with 6 La. That count leaves out B.", "No lower state came from starting with parallel spins."]}, "run_times": {"relaxation_and_ground_state": ["The learned potential PET-MAD, first guess at the structure, which DFT may not use (11 atoms): 12 s on 4 vCPUs (Intel Xeon).", "r²SCAN single point, 5 runs (11 atoms): from 14 s (60 k-points, spin-polarised) to 37 s (225 k-points, light settings) on 4 vCPUs, summing to 1.9 min.", "r²SCAN relaxation (11 atoms, 240 k-points, 6 steps): 15 s on 4 vCPUs (AMD EPYC 9R45).", "r²SCAN single point with band energies (11 atoms, 288 k-points, bands at 368 k-points): 35 s on 4 vCPUs (AMD EPYC).", "Together these used 12 vCPU-minutes."]}}